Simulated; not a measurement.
{"formula": "K3Pr2HoSe6", "space_group": "C2/m", "property": "effective masses", "method": {"name": "r²SCAN+rVV10 without spin–orbit coupling or phonons, as the bare bands' conductivity masses, averaged over each edge's carriers at 300 K", "program": "Our DFT code and BoltzTraP2 26.3.1", "known_error": "We have no test with 4f electrons in the core, and in our tests against HSE06 with spin–orbit coupling, r²SCAN's mean masses were 8% off for the electrons of 12 semiconductors and 13% off for the holes of nine, which were mostly too light."}, "notes": ["A carrier's mass is the harmonic mean over directions.", "The distance to the next band is the least at one k-point, among the states within 0.1 eV of the edge.", "Real 4f levels, which are left out, can lie within the gap, and then take the place of a band edge.", "Coordinates of k are in the reciprocal axes of the conventional cell.", "The remaining notes are on the crystal's structure and ground state.", "Pr and Ho are calculated as trivalent, with their 4f electrons held in the core, so those moments and levels are left out. Their PAW files are pslibrary's, regenerated with an added f projector that was set by agreement with VASP.", "The gap in r²SCAN+rVV10 is usually too narrow, but the 4f levels that are left out, above all Pr's and Tb's, can really lie inside a wide gap, and make the real one narrower still."], "values": {"electron_mass_mₑ": 0.54, "electron_masses_by_direction_mₑ": {"along b": 0.48, "along a": 0.48, "normal to the ab plane": 0.73}, "electron_density_of_states_mass_mₑ": 1.4, "effective_density_of_conduction_states_at_300_K_per_cm3": 4e+19, "conduction_bottom_at": "zone-boundary point k = (0, 1, 0)", "distance_to_the_next_conduction_band_eV": 0.34, "hole_mass_mₑ": 0.74, "hole_masses_by_direction_mₑ": {"along a": 0.54, "along b": 0.54, "normal to the ab plane": 2.8}, "hole_density_of_states_mass_mₑ": 1.4, "effective_density_of_valence_states_at_300_K_per_cm3": 4e+19, "valence_top_at": "Γ", "distance_to_the_next_valence_band_eV": 0.0}, "structure": {"cell": {"a": 7.416, "b": 12.846, "c": 7.961, "beta": 108.11}, "sites": [["K", "2a", 0, 0, 0], ["K", "4g", 0, 0.3312, 0], ["Pr", "4h", 0, 0.1664, 0.5], ["Ho", "2d", 0, 0.5, 0.5], ["Se", "4i", 0.2491, 0, 0.713], ["Se", "8j", 0.2318, 0.3389, 0.7125]], "relaxed_in": "r²SCAN+rVV10", "starting_structure": "a calculated one from the Alexandria database"}, "ground_state": {"method": "r²SCAN+rVV10", "program": "our DFT code", "energy_above_hull_meV_per_atom": 5, "magnetic_order_without_4f_moments": "none"}, "notes_on_the_results": {"notes": ["Two bands meet at the valence top, to within 5 meV."]}, "run_times": {"this_property": ["Our DFT code, r²SCAN+rVV10 single point with band energies, 6 runs (12 atoms, 3×3×3 k-mesh): from 13 s to 26 s (both of those: bands at 320 k-points) on 16 vCPUs, summing to 1.9 min.", "BoltzTraP2, band interpolation and Boltzmann transport (12 atoms, 6 bands, 767 irreducible k-points): 44 s on 4 vCPUs (AMD EPYC).", "Together these used 33 vCPU-minutes."]}}